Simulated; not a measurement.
{"formula": "Rb4CrSe4", "space_group": "P4_2/nmc", "property": "electric field gradients and quadrupole couplings", "method": {"name": "r²SCAN+rVV10", "program": "dft", "known_error": "In our tests on 74 crystals, none a known magnet or with a U, 83 quadrupole couplings lay typically 10% from the measured ones, but small ones can be far off, and in four salts with nearly degenerate d orbitals Fe's Mössbauer splittings were mostly 1.6 to 3 times too large."}, "notes": ["The gradients are for atoms at rest. Vzz is the tensor's principal value of largest size. A coupling is the size of eQVzz/h, for the isotope's tabulated quadrupole moment Q (Stone, IAEA, INDC(NDS)-0833, 2021).", "The gradients are those of the magnetic state, whose order, uneven filling of the orbitals or slight distortion can give a site a gradient or an asymmetry that the structure's symmetry forbids. Where it makes a site's atoms differ, the largest is given. An NQR line leaves out the hyperfine field of that order, which would split it.", "The remaining notes are on the crystal's structure and ground state.", "Without a U, the gap in r²SCAN+rVV10 of a compound with moments on an open d shell can be several times too narrow.", "r²SCAN+rVV10 can choose the wrong magnetic order, or give one to a crystal that really has none."], "caution": "The crystal's structure or ground state is in some doubt; see the notes after the results.", "values": {"sites": {"Rb": {"Vzz_1e21_V_per_m2": 2.82, "asymmetry": 0.54, "Vzz_axis": "at 32° to its shortest bond (to Se)", "isotope": "87Rb", "quadrupole_coupling_size_MHz": 9.1, "highest_NQR_line_MHz": 4.77}, "Cr": {"Vzz_1e21_V_per_m2": 1.47, "asymmetry": 0.0, "isotope": "53Cr", "quadrupole_coupling_size_MHz": 5.35, "highest_NQR_line_MHz": 2.67}, "Se": {"Vzz_1e21_V_per_m2": 12.6, "asymmetry": 0.24}}}, "structure": {"origin_choice": 2, "cell": {"a": 9.429, "c": 7.146}, "sites": [["Rb", "8g", 0.25, 0.0277, 0.5953], ["Cr", "2a", 0.75, 0.25, 0.75], ["Se", "8g", 0.25, 0.5438, 0.0712]], "relaxed_in": "r²SCAN+rVV10", "starting_structure": "a calculated one from the Alexandria database"}, "ground_state": {"method": "r²SCAN+rVV10", "program": "dft", "energy_above_hull_meV_per_atom": 3, "magnetic_order": "ferromagnetic", "kind_of_order_is_decided_in_this_method": false}, "notes_on_the_results": {"notes": ["The remaining notes are on the crystal's structure and ground state.", "The magnetic order is undecided, since the lowest states are too close to rank with confidence. The spins lie 7.1 Å or more apart and hardly couple, so they would be paramagnetic at all but the lowest temperatures.", "The gap depends on the order: in r²SCAN+rVV10 and on the same k-points, another state, with opposed spins and no net moment, has a gap that is 0.15 eV wider."]}, "run_times": {"this_property": ["r²SCAN+rVV10 single point with electric field gradients (18 atoms, 64 k-points, spin-polarised): 27 s on 16 vCPUs (AMD EPYC)."]}}